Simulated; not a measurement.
{"formula": "Ag2RhF6", "space_group": "P2_1/c", "property": "Bader charges", "method": {"name": "r²SCAN, with Bader's analysis of the density", "program": "our DFT code", "known_error": "In our tests on over 100 crystals, our DFT code's and VASP's mean charges of an element differed by 0.01 e in the median, and by about 0.3 e at most, in perchlorates, where our DFT code's match a calculation with all the electrons."}, "notes": ["A Bader charge is not an oxidation state: in a salt it's usually smaller, and in an alloy it also counts how the atoms share the space.", "Our own script averages the atoms' charges, and gives any maximum of the density on a bond between two like atoms of a non-metal or metalloid to those atoms.", "Electrons between the atoms, as in an electride, count as an atom's unless the density has a maximum there.", "The remaining notes are on the crystal's structure and ground state.", "Without a U, r²SCAN can turn an insulating oxide or halide with moments into a metal.", "r²SCAN can give a metal moments that are too large, or that the real one lacks, and can choose the wrong order."], "caution": "The crystal's structure or ground state is in some doubt; see the notes after the results.", "structure": {"cell": {"a": 5.913, "b": 5.642, "c": 9.952, "beta": 121.71}, "sites": [["Ag", "4e", 0.3147, 0.0557, 0.7894], ["Rh", "2a", 0, 0, 0], ["F", "4e", 0.0285, 0.1275, 0.1892], ["F", "4e", 0.2984, 0.1899, 0.034], ["F", "4e", 0.2675, 0.7405, 0.6241]], "relaxed_in": "r²SCAN", "starting_structure": "a calculated one from the Alexandria database"}, "values": {"mean_charges_e": {"Ag": 0.95, "Rh": 1.85, "F": -0.63}, "mean_basin_volumes_Å3": {"Ag": 19.0, "Rh": 11.0, "F": 14.1}}, "ground_state": {"method": "r²SCAN", "program": "our DFT code", "energy_above_hull_meV_per_atom": 13, "magnetic_order": "ferromagnetic"}, "notes_on_the_results": {"notes": ["The basins leave out 5% of the cell, where the density is under 0.001 electrons per bohr³.", "The remaining notes are on the crystal's structure and ground state.", "The crystal's relaxation moved far from the starting structure.", "Started from a learned potential's guess instead, DFT relaxes the crystal into another form, with space group P2_1/c and 14.93 Å³ per atom, which is 5 meV per atom lower.", "The crystal lies 13 meV per atom above another structure of this formula, one from OQMD in space group P4_2/mnm.", "The ground state leaves out spin–orbit coupling, which is strong on Rh, and can change or remove the moments, and with them the order and any gap."]}, "run_times": {"this_property": ["Our DFT code, r²SCAN single point with Bader charges (18 atoms, 400 k-points, spin-polarised): 3.0 min on 16 vCPUs (AMD EPYC)."]}}